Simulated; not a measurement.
{"defect": "interstitial O", "place": "6.2 Å into the amorphous SiO₂ from interface 1, amorphous Al₂O₃ under amorphous SiO₂", "stack": "amorphous Al₂O₃ on amorphous SiO₂", "series": ["interstitial O in a stack of amorphous Al₂O₃ on amorphous SiO₂, by its depth at interface 1, amorphous Al₂O₃ under amorphous SiO₂"], "model": "The clean cell has 235 atoms and is 11.0 × 11.0 Å in the plane. It repeats 11 Å of amorphous Al₂O₃ and 13 Å of amorphous SiO₂, with no vacuum. The periodic stack has 11 Å of amorphous Al₂O₃ and 13 Å of amorphous SiO₂, with two abrupt interfaces and no hydrogen. Both glasses were melted and quenched together, with walls to keep their cations from mixing, on the learned potential NEP89, and then annealed on the learned potential PET-MAD, while a restraint kept the layers from polarising along the normal. This one was chosen from 8 that r²SCAN relaxed, by their energies, gaps, built-in fields and odd coordinations. r²SCAN aged it by keeping whichever of 140 local disturbances lowered it, and relaxed its atoms and its period at a fixed area. It is one model of many possible local structures.", "method": "Plane-wave PAW DFT in our DFT code, with waves that fade out about a cutoff of 510 eV and end at 561, the one k-point (¼, ¼, ¼) and 0.01 eV of Gaussian smearing. The meta-GGA r²SCAN and the screened hybrid HSE06 each relaxed all the atoms, at a fixed lattice. The learned potential PET-MAD, which knows no charge, relaxed 104 starts near this site and proposed 27 forms. Rough neutral single points, and then the relaxed states' orbitals, suggested which charges could be stable with the Fermi level between about -0.5 and 7.0 eV on HSE06's scale below. No charge past ±4 was tried, nor past ±2 in a cell that differs from the clean one only by an O atom or an added H. r²SCAN relaxed the likeliest forms, and some that were built by rule, with the charge +2, +1, 0, −1 or −2. In each charge that it held, it also relaxed any new form among the lowest two that another learned potential found from those forms and 32 or more distortions. That search had two rounds, whose starts and forms are counted together, repeats included. The second had more and other distortions, and handed up to twice as many forms to r²SCAN. Where the added atom had taken a like atom's site, the atoms were numbered anew so that the interstitial comes last, if that centred the model of the images better or let a lower form at the same place count. HSE06 relaxed the lowest of them and further starts, with the charge +2, +1, 0, −1 or −2. Each charge's lowest state was then solved again, in every functional, with a free spin and a search for lower electronic states. A charge counts only if it stays at the defect. Its periodic images are removed by this study's own solution of Komsa and Pasquarello's model, with a Gaussian charge and a fitted dipole between layers of calculated permittivity, lined up at the far atoms. As a check, HSE06 relaxed each state again in a cell of twice the area, without that search. A layer's band edges are calculated apart, in the same functional on a k-mesh, and lined up by the potential at its inner atoms. They are the bulk material's, and lack a thin layer's confinement, though a monolayer's are those of the lone sheet. A crystal's have r²SCAN's shift from spin–orbit coupling, which nothing else has, and a glass's lie in the tails of its bands. No energy has vibrations or temperature.", "known_errors": "Against 10 measured levels of dangling bonds at Si and SiC under SiO₂, HSE06 was 0.58 eV off on average (28% of the gap). That failed our check, as it did no better between like cases than predicting no change. On Si its +1/0 levels were on average 0.31 eV too low (28%), and its 0/−1 levels 0.13 eV too high (12%). On SiC those of a C adatom over a second-layer C, which may not be the measured centre, were 2.01 eV too high (62%). Against 46 measured levels of main-group defects in bulk crystals, placed in the middle of such stacks' channels, HSE06 gave a value for 43, and was 0.13 eV off on average (7% of the gap). That missed our marks, but beat predicting no change between like cases. Against 24 measured levels of transition metals placed likewise, HSE06 was 0.18 eV off on average (13% of the gap). That passed our check. Against 9 measured levels in insulators, which are less surely assigned, HSE06 gave a value for 7, and was 0.54 eV off on average (8% of the insulator's calculated gap), mostly too low. That missed our marks, but beat predicting no change between like cases. Against 36 measured valence offsets at insulators, HSE06 was 0.73 eV off on average (36% of their size), mostly too low. That missed our marks, but beat predicting no change between like cases. HSE06's isotropic hyperfine couplings were a median of 22% from 9 measured ones. That missed our marks, but beat predicting no change between like cases. A 4×4 k-mesh moved r²SCAN's formation energies of seven defects by up to 0.03 eV (about 1%) in a stack on Si that is 12 Å wide, and a Si vacancy's by 0.18 eV (about 5%) in one of 11 Å. The search for forms had one round unless the method says two, and it can miss a lower one, above all in a glass. After one round, a harder search put some charge over 0.1 eV lower in r²SCAN in 18 of 70 random defects, by 0.55 eV on average (19% of those formation energies) and up to 1.3. After two, a third round did so in 8 of 50 others, by 0.47 eV on average (23% of those formation energies) and up to 1.0. A state with fewer than two unpaired electrons had our DFT code's light search for lower electronic states, and its standard one lowered none of 180 such states. In 139 defects, VASP's r²SCAN levels on the same structures differed by 0.02 eV on average (0.8% of the first layer's HSE06 gap).", "notes": ["In HSE06 these atoms have left their sites in the clean stack, by up to 1.8 Å: in charge −1, O54 and O166; in charge −2, O54. The energies and levels of such a charge include that rearrangement.", "In charge +1 the atoms ended in different forms in HSE06 and r²SCAN, so part of their difference is one of structure.", "In HSE06's charge −1 and −2 the stack has rebonded well beyond the defect, and an atom over 5 Å away has moved by over 1 Å. Its energy and levels include that rearrangement.", "In HSE06's charge −1 the added atom has displaced one of the stack's own, which leaves O54 as the interstitial. ", "A cell of twice the area moves HSE06's energy of charge +1 by -0.28 eV and 0 by -0.18 eV, so the values aren't converged to better than that.", "In a cell of twice the area, charge +1 and 0 relaxed to other bonds, which is part of its change there.", "In HSE06's charge −2 the atoms that have moved or rebonded reach nearly or right across the cell, so that form may need its own periodic images. ", "The defect may have further levels in its own layer's wider gap, since a charge whose orbital lies in the bands of amorphous Al₂O₃ can't be kept on it here.", "In charge −1 it lies 1.2 Å into the amorphous Al₂O₃ from interface 1, amorphous Al₂O₃ under amorphous SiO₂.", "In charge −2 it lies 1.1 Å into the amorphous Al₂O₃ from interface 1, amorphous Al₂O₃ under amorphous SiO₂.", "In r²SCAN charge +1 has another spin than in HSE06.", "In the cell of twice the area, the stack rearranged far from the defect in charge −1, so that gives no check."], "conventions": "Edges, levels and orbitals count from each functional's own valence edge of amorphous Al₂O₃, where that layer comes nearest to the defect. A formation energy has the Fermi level there, and exchanges atoms with O₂ molecules. Atoms keep their numbers in the clean stack. The near atoms' places count from the defect's centre, with z across the layers. Each is at its periodic image nearest that, so a bond may cross the cell's edge. An IAO charge is an atom's charge in our DFT code's intrinsic atomic orbitals. A distortion includes any shift of whole layers against each other, which so small a cell can exaggerate.", "band_edges_eV": {"HSE06": {"amorphous Al₂O₃": {"valence": 0.0, "conduction": 5.44}, "amorphous SiO₂": {"valence": -0.51, "conduction": 6.96}}, "HISS": {"amorphous Al₂O₃": {"valence": 0.0, "conduction": 6.51}, "amorphous SiO₂": {"valence": -0.53, "conduction": 8.01}}, "TASK": {"amorphous Al₂O₃": {"valence": 0.0, "conduction": 6.12}, "amorphous SiO₂": {"valence": -0.57, "conduction": 7.92}}, "r²SCAN": {"amorphous Al₂O₃": {"valence": 0.0, "conduction": 4.37}, "amorphous SiO₂": {"valence": -0.5, "conduction": 5.86}}}, "lowest held charges as the Fermi level rises through the gap of amorphous Al₂O₃": {"HSE06": ["+1", "0", "−2"], "HISS": ["+1", "0", "−2"], "TASK": ["0", "−2"], "r²SCAN": ["0", "−2"]}, "charge_transition_levels": [{"charges": "+1/0", "eV": {"HSE06": 0.56, "HISS": 1.09, "TASK": -0.27, "r²SCAN": -0.48}, "against amorphous Al₂O₃": {"in the gap": ["HSE06", "HISS"], "under the valence edge": ["TASK", "r²SCAN"]}, "in_HSE06": {"both_charges_can_be_the_lowest": true, "mass_weighted_distortion_angstrom_root_u": 2.5, "from the edges of amorphous Al₂O₃, eV": {"over_valence": 0.56, "under_conduction": 4.87}, "from the edges of amorphous SiO₂, eV": {"over_valence": 1.08, "under_conduction": 6.39}, "at the fixed atoms of charge +1": {"vertical_level_eV": 2.57, "relaxation_energy_eV": 2.01}, "eV in a cell of twice the area": 0.67}}, {"charges": "0/−1", "eV": {"HSE06": 2.47, "HISS": 3.26, "TASK": 1.14, "r²SCAN": 1.13}, "against amorphous Al₂O₃": {"in the gap": ["HSE06", "HISS", "TASK", "r²SCAN"]}, "in_HSE06": {"both_charges_can_be_the_lowest": false, "note": "The two charges differ in their bonds, so the distortion and any relaxation energy include that rebonding, which may have a barrier.", "from the edges of amorphous Al₂O₃, eV": {"over_valence": 2.47, "under_conduction": 2.96}, "from the edges of amorphous SiO₂, eV": {"over_valence": 2.99, "under_conduction": 4.49}}}, {"charges": "0/−2", "eV": {"HSE06": 1.88, "HISS": 2.51, "TASK": 0.76, "r²SCAN": 0.88}, "against amorphous Al₂O₃": {"in the gap": ["HSE06", "HISS", "TASK", "r²SCAN"]}, "in_HSE06": {"both_charges_can_be_the_lowest": true, "note": "The two charges differ in their bonds, so the distortion and any relaxation energy include that rebonding, which may have a barrier.", "from the edges of amorphous Al₂O₃, eV": {"over_valence": 1.88, "under_conduction": 3.56}, "from the edges of amorphous SiO₂, eV": {"over_valence": 2.39, "under_conduction": 5.08}}}, {"charges": "−1/−2", "eV": {"HSE06": 1.29, "HISS": 1.77, "TASK": 0.38, "r²SCAN": 0.63}, "against amorphous Al₂O₃": {"in the gap": ["HSE06", "HISS", "TASK", "r²SCAN"]}, "in_HSE06": {"both_charges_can_be_the_lowest": false, "note": "The two charges differ in their bonds, so the distortion and any relaxation energy include that rebonding, which may have a barrier.", "from the edges of amorphous Al₂O₃, eV": {"over_valence": 1.29, "under_conduction": 4.15}, "from the edges of amorphous SiO₂, eV": {"over_valence": 1.8, "under_conduction": 5.67}, "at the fixed atoms of charge −1": {"vertical_level_eV": 2.8, "relaxation_energy_eV": 1.51}}}], "U = E(q+1) + E(q−1) − 2E(q), in eV, by q": {"0": {"HSE06": 1.91, "HISS": 2.17, "TASK": 1.41, "r²SCAN": 1.61}, "−1": {"HSE06": -1.18, "HISS": -1.49, "TASK": -0.76, "r²SCAN": -0.5}}, "charge_states": [{"charge": "+1", "formation_energy_eV": {"HSE06": 0.2, "HISS": -0.31, "r²SCAN": 1.19}, "in_HSE06": {"net_spin_moment_mu_B": 1, "atoms": [{"atom": "O236", "bonds_angstrom": {"O211": 1.302, "Si146": 1.823}, "bond_angles_degrees": [118.3], "iao_charge": -0.19}, {"atom": "O211", "bonds_angstrom": {"O236": 1.302, "Si158": 1.82}, "bond_angles_degrees": [107.7], "iao_charge": -0.17, "iao_charge_in_the_clean_stack": -0.91}, {"atom": "Al37", "bonds_angstrom": {"O101": 1.69, "O221": 1.778, "O99": 1.813, "O100": 1.837}, "bond_angles_degrees": [84.7, 94.8, 95.3, 120.1, 123.6, 127.7], "iao_charge": 1.38, "iao_charge_in_the_clean_stack": 1.35}, {"atom": "O197", "bonds_angstrom": {"Si155": 1.627, "Al27": 1.732}, "bond_angles_degrees": [159.4], "iao_charge": -0.93, "iao_charge_in_the_clean_stack": -0.89}, {"atom": "Si146", "bonds_angstrom": {"O222": 1.56, "O78": 1.571, "O109": 1.58, "O236": 1.823}, "bond_angles_degrees": [96.8, 103.3, 107.9, 108.0, 117.6, 119.8], "iao_charge": 1.88, "iao_charge_in_the_clean_stack": 1.86}], "new_bonds_angstrom": {"Al3–O74": 2.15, "Si146–O236": 1.82, "O211–O236": 1.3}, "broken_bonds_angstrom": {"Al37–O197": 2.87, "Si146–O211": 2.7}, "largest_move_of_a_host_atom_angstrom": {"within 5 Å": 0.62, "beyond": 0.53}, "hirshfeld_spins": {"O211": 0.47, "O236": 0.45}, "hyperfine_couplings_MHz": [{"atom": "O211", "isotope": "O-17", "isotropic": -51.9, "principal_values": [-230.6, 35.3, 39.5]}, {"atom": "O236", "isotope": "O-17", "isotropic": -52.9, "principal_values": [-226.2, 31.6, 35.8]}, {"atom": "O78", "isotope": "O-17", "isotropic": -11.8, "principal_values": [-20.1, -7.8, -7.7]}, {"atom": "O216", "isotope": "O-17", "isotropic": -2.5, "principal_values": [-13.8, 2.9, 3.2]}], "localised_orbitals": [{"eV": 1.03, "spin": "down", "filling": 0.0, "share_on_the_near_atoms": 0.99, "largest_shares": {"O211": 0.46, "O236": 0.44}}], "included_correction_for_periodic_images_eV": 0.23, "near_atoms_angstrom": {"O236": [0.22, -0.09, 0.05], "O211": [0.68, 0.96, -0.57], "Si146": [0.14, -1.66, -0.87], "Si158": [1.73, 1.88, 0.6], "O109": [-1.21, -2.31, -0.37], "O78": [1.32, -2.38, -0.11], "O222": [0.34, -1.35, -2.38], "O119": [0.89, 1.89, 1.96], "O216": [2.95, 0.89, 0.45], "Si152": [-2.36, -2.22, 0.77], "O201": [-3.26, -0.97, 0.27], "O231": [-1.79, -1.91, 2.26], "O170": [0.31, 0.96, -3.47], "O105": [1.96, 3.37, 0.07], "Si131": [0.49, -0.62, -3.86], "O130": [-1.57, 2.53, 2.68], "Si157": [-0.09, 3.09, 2.58], "O101": [-5.01, -0.55, 5.27], "O100": [-2.53, -0.05, 6.99], "Si155": [-3.04, -3.68, 5.75], "Al37": [-4.36, -0.12, 6.77], "O197": [-3.51, -2.85, 7.07], "O99": [-4.33, 1.58, 7.41], "O221": [-4.68, -0.87, 8.35], "Al27": [-4.14, -2.55, 8.65]}}, "change of HSE06's formation energy in a cell of twice the area, eV": -0.28, "higher_forms_without_the_electronic_search": {"r²SCAN": [{"eV_higher": 0.6, "net_spin_moment_mu_B": 1, "new_bonds_angstrom": {"Al3–O74": 2.1, "Si131–O236": 1.78, "O222–O236": 1.33}, "broken_bonds_angstrom": {"Al37–O197": 2.93, "Si131–O222": 2.52}}, {"eV_higher": 0.84, "net_spin_moment_mu_B": 1, "new_bonds_angstrom": {"Si146–O236": 1.76, "O222–O236": 1.33}, "broken_bonds_angstrom": {"Si146–O222": 2.56}}, {"eV_higher": 0.88, "net_spin_moment_mu_B": 1, "new_bonds_angstrom": {"O61–O236": 1.34, "Si147–O236": 1.74}, "broken_bonds_angstrom": {"O61–Si147": 2.7}}]}}, {"charge": "0", "formation_energy_eV": {"HSE06": 0.76, "HISS": 0.78, "r²SCAN": 0.71}, "in_HSE06": {"net_spin_moment_mu_B": 0, "atoms": [{"atom": "O236", "bonds_angstrom": {"O211": 1.441, "Si146": 1.668}, "bond_angles_degrees": [119.6], "iao_charge": -0.5}, {"atom": "Al37", "bonds_angstrom": {"O101": 1.685, "O221": 1.782, "O99": 1.814, "O100": 1.839}, "bond_angles_degrees": [84.7, 94.8, 94.8, 120.6, 124.3, 126.9], "iao_charge": 1.38, "iao_charge_in_the_clean_stack": 1.35}, {"atom": "O197", "bonds_angstrom": {"Si155": 1.63, "Al27": 1.725}, "bond_angles_degrees": [160.3], "iao_charge": -0.94, "iao_charge_in_the_clean_stack": -0.89}, {"atom": "Si146", "bonds_angstrom": {"O222": 1.595, "O78": 1.597, "O109": 1.615, "O236": 1.668}, "bond_angles_degrees": [102.9, 104.0, 110.2, 111.5, 113.6, 114.0], "iao_charge": 1.87, "iao_charge_in_the_clean_stack": 1.86}, {"atom": "O211", "bonds_angstrom": {"O236": 1.441, "Si158": 1.666}, "bond_angles_degrees": [105.1], "iao_charge": -0.48, "iao_charge_in_the_clean_stack": -0.91}], "new_bonds_angstrom": {"Al3–O74": 2.15, "Si146–O236": 1.67, "O211–O236": 1.44}, "broken_bonds_angstrom": {"Al37–O197": 2.9, "Si146–O211": 2.69}, "largest_move_of_a_host_atom_angstrom": {"within 5 Å": 0.84, "beyond": 0.52}, "localised_orbitals": [{"eV": -0.23, "spin": "both", "filling": 1.0, "share_on_the_near_atoms": 0.86, "largest_shares": {"O236": 0.33, "O211": 0.29, "O170": 0.06, "O222": 0.06}}, {"eV": 0.31, "spin": "both", "filling": 1.0, "share_on_the_near_atoms": 0.98, "largest_shares": {"O211": 0.43, "O236": 0.4}}], "included_correction_for_periodic_images_eV": 0.0, "near_atoms_angstrom": {"O236": [0.0, 0.0, 0.0], "O211": [0.52, 1.19, -0.62], "Si146": [0.17, -1.47, -0.77], "Si158": [1.6, 1.82, 0.48], "O109": [-1.16, -2.29, -0.35], "O78": [1.34, -2.32, -0.09], "O222": [0.39, -1.34, -2.35], "O119": [0.93, 1.89, 1.96], "O216": [2.91, 0.89, 0.43], "Si152": [-2.32, -2.21, 0.74], "O201": [-3.28, -0.98, 0.27], "O231": [-1.81, -1.91, 2.27], "O170": [0.33, 0.96, -3.5], "O105": [1.96, 3.36, 0.05], "Si131": [0.51, -0.64, -3.8], "Si157": [-0.06, 3.05, 2.55], "O130": [-1.56, 2.51, 2.68], "O101": [-5.02, -0.55, 5.28], "O100": [-2.54, -0.05, 7.0], "Si155": [-3.04, -3.67, 5.75], "Al37": [-4.36, -0.11, 6.77], "O197": [-3.5, -2.86, 7.08], "O99": [-4.33, 1.58, 7.41], "O221": [-4.69, -0.87, 8.35], "Al27": [-4.14, -2.54, 8.65]}}, "change of HSE06's formation energy in a cell of twice the area, eV": -0.18, "higher_forms_without_the_electronic_search": {"r²SCAN": [{"eV_higher": 0.43, "net_spin_moment_mu_B": 0, "new_bonds_angstrom": {"Si158–O236": 1.66, "O211–O236": 1.45}, "broken_bonds_angstrom": {"Si158–O211": 2.57}}, {"eV_higher": 0.63, "net_spin_moment_mu_B": 0, "new_bonds_angstrom": {"Al3–O74": 2.13, "O78–O236": 1.48, "Si138–O236": 1.64}, "broken_bonds_angstrom": {"Al37–O197": 2.91, "O78–Si138": 2.39}}, {"eV_higher": 0.72, "net_spin_moment_mu_B": 0, "new_bonds_angstrom": {"O109–O236": 1.49, "Si152–O236": 1.64}, "broken_bonds_angstrom": {"O109–Si152": 2.27}}, {"eV_higher": 1.07, "net_spin_moment_mu_B": 0, "new_bonds_angstrom": {"Si131–O236": 1.65, "O171–O236": 1.49}, "broken_bonds_angstrom": {"Si131–O171": 2.28}}, {"eV_higher": 1.32, "net_spin_moment_mu_B": 0, "new_bonds_angstrom": {"Si146–O236": 1.65, "O222–O236": 1.47}, "broken_bonds_angstrom": {"Si146–O222": 2.55}}, {"eV_higher": 1.37, "net_spin_moment_mu_B": 0, "new_bonds_angstrom": {"O61–O236": 1.45, "Si147–O236": 1.65}, "broken_bonds_angstrom": {"O61–Si147": 2.56}}, {"eV_higher": 1.58, "net_spin_moment_mu_B": 0, "new_bonds_angstrom": {"O61–O236": 1.46, "Si138–O236": 1.66}, "broken_bonds_angstrom": {"O61–Si138": 2.49}}, {"eV_higher": 2.1, "net_spin_moment_mu_B": 0, "new_bonds_angstrom": {"O124–O236": 1.52, "Si156–O236": 1.73}}]}}, {"charge": "−1", "formation_energy_eV": {"HSE06": 3.24, "HISS": 4.04, "r²SCAN": 1.85}, "in_HSE06": {"net_spin_moment_mu_B": 1, "atoms": [{"atom": "O236", "bonds_angstrom": {"Si164": 1.594, "Si156": 1.601}, "bond_angles_degrees": [127.7], "iao_charge": -0.92}, {"atom": "O110", "bonds_angstrom": {"Si132": 1.649, "Al6": 1.852}, "bond_angles_degrees": [140.7], "iao_charge": -0.58, "iao_charge_in_the_clean_stack": -0.93}, {"atom": "Al2", "bonds_angstrom": {"O54": 1.715, "O166": 1.741, "O194": 1.768, "O112": 1.795}, "bond_angles_degrees": [102.4, 103.6, 105.5, 109.4, 115.7, 118.3], "iao_charge": 1.34, "iao_charge_in_the_clean_stack": 1.37}, {"atom": "O62", "bonds_angstrom": {"Al52": 1.758, "Al34": 1.791, "Al6": 1.915}, "bond_angles_degrees": [100.3, 116.0, 139.2], "iao_charge": -0.9, "iao_charge_in_the_clean_stack": -0.9}, {"atom": "Al4", "bonds_angstrom": {"O171": 1.701, "O218": 1.775, "O207": 1.86, "O224": 1.927, "O196": 2.25}, "iao_charge": 1.37, "iao_charge_in_the_clean_stack": 1.36}, {"atom": "O178", "bonds_angstrom": {"Al52": 1.782, "Al13": 1.852, "Al8": 1.881}, "bond_angles_degrees": [93.9, 130.5, 135.5], "iao_charge": -0.88, "iao_charge_in_the_clean_stack": -0.91}, {"atom": "Al8", "bonds_angstrom": {"O125": 1.786, "O118": 1.803, "O207": 1.859, "O178": 1.881, "O116": 2.003}, "iao_charge": 1.33, "iao_charge_in_the_clean_stack": 1.31}, {"atom": "O77", "bonds_angstrom": {"Si148": 1.579, "Al22": 1.735}, "bond_angles_degrees": [139.5], "iao_charge": -0.95, "iao_charge_in_the_clean_stack": -0.9}], "new_bonds_angstrom": {"Al2–O166": 1.74, "Al4–O196": 2.25, "Al6–O62": 1.92, "Al11–O54": 1.88, "Al11–O121": 1.89, "Al13–O178": 1.85, "Al22–O54": 1.81, "Al32–O118": 1.87, "Al33–O125": 1.88, "Si156–O236": 1.6, "Si164–O236": 1.59}, "broken_bonds_angstrom": {"Al2–O62": 3.44, "Al4–O178": 2.89, "Al8–O77": 3.29, "Al9–O125": 2.86, "Al22–O219": 2.65, "Al47–O116": 2.43, "O54–Si156": 3.28, "Si164–O166": 3.19}, "largest_move_of_a_host_atom_angstrom": {"within 5 Å": 1.83, "beyond": 1.22}, "hirshfeld_spins": {"O110": 0.58, "O128": 0.16, "O166": 0.15}, "hyperfine_couplings_MHz": [{"atom": "O110", "isotope": "O-17", "isotropic": -69.6, "principal_values": [-278.0, 33.8, 35.3]}, {"atom": "O166", "isotope": "O-17", "isotropic": -68.7, "principal_values": [-122.8, -41.9, -41.3]}, {"atom": "O128", "isotope": "O-17", "isotropic": -6.9, "principal_values": [-67.3, 23.2, 23.5]}, {"atom": "O57", "isotope": "O-17", "isotropic": -5.3, "principal_values": [-10.7, -2.6, -2.4]}], "localised_orbitals": [{"eV": 1.99, "spin": "down", "filling": 0.0, "share_on_the_near_atoms": 0.73, "largest_shares": {"O110": 0.56, "O128": 0.15, "O166": 0.14}}], "included_correction_for_periodic_images_eV": 0.02, "near_atoms_angstrom": {"O211": [0.57, 0.51, -0.09], "Si146": [0.37, -1.01, -0.67], "O109": [-1.1, -1.6, -0.32], "Si158": [1.49, 1.68, 0.58], "O222": [0.63, -0.88, -2.24], "O78": [1.28, -2.21, -0.06], "O119": [0.83, 1.91, 2.06], "Si152": [-2.29, -1.86, 0.71], "O216": [2.96, 1.05, 0.54], "O201": [-3.3, -0.63, 0.41], "O231": [-1.82, -1.82, 2.29], "O105": [1.66, 3.26, 0.05], "Si131": [0.75, -0.23, -3.7], "O170": [0.64, 1.41, -3.64], "O130": [-1.68, 2.48, 2.58], "Si157": [-0.18, 3.06, 2.58], "O171": [-0.47, -0.73, -4.58], "Al4": [-0.65, -1.07, -6.24], "O196": [-2.41, 0.33, -6.05], "O236": [0.85, -4.56, -4.6], "O224": [1.09, -1.88, -6.38], "O207": [-2.2, -2.07, -6.48], "Si148": [-3.12, -5.03, -4.14], "Si164": [-0.31, 5.37, -4.82], "Si156": [2.38, -4.67, -5.06], "Si132": [3.03, 2.53, -6.4], "O110": [1.71, 3.41, -6.85], "O218": [-0.31, -0.6, -7.92], "Al6": [0.0, 3.19, -7.51], "O77": [-3.44, -5.02, -5.68], "Al13": [0.93, -2.14, -8.15], "O178": [-0.48, -3.33, -8.04], "O166": [2.35, -5.31, -6.56], "Al8": [-2.34, -3.03, -8.06], "O118": [-4.1, -3.35, -7.83], "O194": [2.28, -3.27, -8.57], "Al22": [-4.76, -4.66, -6.75], "Al52": [-0.64, -5.1, -7.98], "O54": [4.64, -4.09, -7.36], "Al2": [3.15, -4.69, -7.97], "O62": [0.26, 4.61, -8.77], "O125": [-2.8, -2.26, -9.6], "O116": [-2.25, -4.89, -8.79], "O112": [3.69, 5.08, -9.17], "Al34": [0.59, 4.83, -10.52]}}, "higher_forms_without_the_electronic_search": {"HSE06": [{"eV_higher": 0.11, "net_spin_moment_mu_B": 1, "new_bonds_angstrom": {"Al2–O236": 1.71, "Al4–O196": 2.09, "Al6–O62": 1.95, "Al11–O121": 1.83, "Al11–O236": 1.92, "Al13–O178": 1.89, "Al22–O236": 1.8, "Al32–O118": 1.95, "Al33–O125": 1.92, "Al52–O54": 1.87}, "broken_bonds_angstrom": {"Al2–O62": 3.25, "Al4–O178": 2.93, "Al6–O86": 2.75, "Al8–O77": 3.16, "Al9–O125": 2.89, "Al22–O121": 2.55, "Al52–O116": 3.04}}], "r²SCAN": [{"eV_higher": 2.23, "net_spin_moment_mu_B": 1, "new_bonds_angstrom": {"Al3–O74": 2.18, "Al4–O236": 1.83, "Si131–O236": 1.73}, "broken_bonds_angstrom": {"Al37–O197": 2.87}}]}}, {"charge": "−2", "formation_energy_eV": {"HSE06": 4.53, "HISS": 5.81, "r²SCAN": 2.48}, "in_HSE06": {"net_spin_moment_mu_B": 0, "atoms": [{"atom": "O236", "bonds_angstrom": {"Al2": 1.697, "Al22": 1.828, "Al11": 1.908}, "bond_angles_degrees": [90.0, 123.5, 145.0], "iao_charge": -0.92}, {"atom": "Al2", "bonds_angstrom": {"O236": 1.697, "O194": 1.76, "O112": 1.787, "O54": 1.813}, "bond_angles_degrees": [92.4, 103.4, 106.1, 111.7, 116.7, 126.1], "iao_charge": 1.35, "iao_charge_in_the_clean_stack": 1.37}, {"atom": "O62", "bonds_angstrom": {"Al52": 1.772, "Al34": 1.804, "Al6": 1.966}, "bond_angles_degrees": [102.4, 125.6, 131.9], "iao_charge": -0.9, "iao_charge_in_the_clean_stack": -0.9}, {"atom": "Al4", "bonds_angstrom": {"O171": 1.711, "O218": 1.783, "O207": 1.856, "O224": 1.945, "O196": 2.175}, "iao_charge": 1.36, "iao_charge_in_the_clean_stack": 1.36}, {"atom": "O178", "bonds_angstrom": {"Al52": 1.78, "Al13": 1.895, "Al8": 1.914}, "bond_angles_degrees": [114.2, 115.2, 130.1], "iao_charge": -0.88, "iao_charge_in_the_clean_stack": -0.91}, {"atom": "Al6", "bonds_angstrom": {"O110": 1.762, "O98": 1.834, "O94": 1.864, "O62": 1.966, "O206": 2.056}, "iao_charge": 1.33, "iao_charge_in_the_clean_stack": 1.34}, {"atom": "O86", "bonds_angstrom": {"Si164": 1.62, "Al52": 1.729}, "bond_angles_degrees": [128.3], "iao_charge": -0.92, "iao_charge_in_the_clean_stack": -0.89}, {"atom": "Al8", "bonds_angstrom": {"O125": 1.831, "O118": 1.86, "O116": 1.879, "O178": 1.914, "O207": 1.92}, "iao_charge": 1.32, "iao_charge_in_the_clean_stack": 1.31}], "new_bonds_angstrom": {"Al2–O236": 1.7, "Al4–O196": 2.18, "Al6–O62": 1.97, "Al11–O121": 1.89, "Al11–O236": 1.91, "Al13–O178": 1.89, "Al22–O236": 1.83, "Al32–O118": 1.9, "Al33–O125": 1.89, "Al52–O54": 1.86}, "broken_bonds_angstrom": {"Al2–O62": 3.26, "Al4–O178": 2.9, "Al6–O86": 2.67, "Al8–O77": 3.18, "Al9–O125": 2.87, "Al22–O219": 2.38, "Al52–O116": 3.06}, "largest_move_of_a_host_atom_angstrom": {"within 5 Å": 1.32, "beyond": 1.02}, "included_correction_for_periodic_images_eV": 0.45, "near_atoms_angstrom": {"O211": [0.55, 0.52, -0.14], "Si146": [0.36, -1.02, -0.7], "O109": [-1.11, -1.6, -0.33], "Si158": [1.45, 1.69, 0.56], "O222": [0.63, -0.93, -2.27], "O78": [1.26, -2.2, -0.06], "O119": [0.77, 1.91, 2.02], "Si152": [-2.3, -1.84, 0.7], "O216": [2.92, 1.04, 0.59], "O201": [-3.3, -0.6, 0.4], "O231": [-1.84, -1.8, 2.28], "O105": [1.65, 3.26, 0.04], "Si131": [0.74, -0.24, -3.73], "O170": [0.57, 1.38, -3.58], "O130": [-1.71, 2.55, 2.57], "Si157": [-0.2, 3.09, 2.56], "O171": [-0.45, -0.79, -4.63], "O206": [-0.73, 2.33, -5.79], "Al4": [-0.67, -1.12, -6.29], "O196": [-2.36, 0.23, -6.11], "O224": [1.12, -1.87, -6.43], "Si164": [-0.36, 5.38, -4.54], "O207": [-2.18, -2.18, -6.5], "O110": [1.68, 3.38, -6.7], "O218": [-0.34, -0.7, -7.99], "O86": [-0.62, 5.2, -6.13], "Al6": [0.15, 3.05, -7.5], "O54": [1.89, -4.85, -6.68], "O94": [-1.55, 2.46, -8.0], "Al13": [0.92, -2.13, -8.21], "O178": [-0.42, -3.46, -7.99], "O98": [0.7, 1.66, -8.57], "Al52": [0.2, -5.04, -7.44], "Al8": [-2.32, -3.31, -8.05], "Al11": [5.17, -2.4, -7.13], "O118": [-4.16, -3.44, -7.76], "Al22": [-4.81, -4.79, -6.64], "O236": [4.57, -4.2, -7.24], "O194": [2.28, -3.27, -8.68], "Al2": [3.12, -4.66, -8.0], "O62": [0.4, 4.65, -8.62], "O125": [-2.77, -2.35, -9.54], "O116": [-2.48, -4.97, -8.91], "O112": [3.64, 5.08, -9.16], "Al34": [0.63, 4.85, -10.39]}}, "higher_forms_without_the_electronic_search": {"r²SCAN": [{"eV_higher": 0.24, "net_spin_moment_mu_B": 0, "new_bonds_angstrom": {"Al2–O236": 1.72, "Al5–O89": 2.26, "Al6–O62": 1.94, "Al11–O121": 1.89, "Al11–O236": 1.88, "Al13–O178": 1.84, "Al22–O236": 1.81, "Al32–O118": 1.88, "Al33–O125": 1.89}, "broken_bonds_angstrom": {"Al2–O62": 3.42, "Al4–O178": 2.87, "Al6–O86": 2.63, "Al8–O77": 3.25, "Al9–O125": 2.79, "Al22–O219": 2.44, "Al47–O116": 2.45}}]}}], "to_add_to_HSE06's_formation_energies_eV": {"with O from amorphous SiO₂ that is in equilibrium with the element Si": 4.29}, "charges_tried_and_not_held": {"HSE06": {"+2": "a hole lay in the stack's own filled states, wholly or in part"}}, "agreement_of_the_functionals": {"formation_energies_of_one_sign": "3 of 4"}, "run_times": ["r²SCAN relaxation in our DFT code (235 atoms): 40 s on 16 vCPUs (AMD EPYC).", "search of the defect's forms with the learned potential PET-MAD, 2 runs (236 atoms): 545 to 755 s each on 16 vCPUs (AMD EPYC, Intel Xeon).", "r²SCAN single point with a search for lower states in our DFT code (235 atoms): 67 s on 16 vCPUs (AMD EPYC).", "r²SCAN rough single points on the proposed forms in our DFT code, 8 runs (236 atoms): 31 to 105 s each on 16 vCPUs (AMD EPYC 9755).", "r²SCAN relaxation in our DFT code, 45 runs (235 to 236 atoms): 10 to 31 s each on one H100.", "relaxations with a learned potential, and not DFT, 9 runs (236 atoms): 8 to 26 s each on one shared H100.", "r²SCAN single point with a search for lower states in our DFT code, 9 runs (236 atoms): 10 to 21 s each on one H100.", "HSE06 relaxation in our DFT code, 2 runs (235 to 470 atoms): 16 to 18 s each on one H200.", "HSE06 single point with a search for lower states in our DFT code (235 atoms): 25 s on one H200.", "HSE06 relaxation in our DFT code, 14 runs (236 to 471 atoms): 13 to 89 s each on one H100.", "HSE06 single point with a search for lower states in our DFT code, 10 runs (236 atoms): 25 to 103 s each on one H100.", "HISS single point with a search for lower states in our DFT code, 4 runs (236 atoms): 43 to 59 s each on one H100.", "HISS single point with a search for lower states in our DFT code (235 atoms): 36 s on one H200.", "TASK single point with a search for lower states in our DFT code, 4 runs (236 atoms): 10 to 15 s each on one H100.", "TASK single point with a search for lower states in our DFT code (235 atoms): 71 s on 16 vCPUs (AMD EPYC)."]}